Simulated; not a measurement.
{"formula": "CuBr", "space_group": "F-43m", "property": "the elastic constants, and the bulk, shear and Young's moduli", "method": {"name": "small strains, starting from the crystal as relaxed in SCAN", "program": "VASP 6.6.1", "run_in": "SCAN", "as_run": ["VASP strained the relaxed crystal, in SCAN."], "in_general": "The cell is strained slightly along each independent direction, its atoms are relaxed, and the elastic constants are read from the stresses, in the ground state's own method and magnetic order. The moduli are Hill's means for a dense polycrystal at 0 K. They say how a perfect crystal gives at first, and nothing of when it yields or breaks. Our DFT code, VASP or ABINIT gives the forces and stresses, and our own scripts fit the constants to them. Outside our DFT code they also relax the atoms, and they correct VASP's stress for its cutoff."}, "notes": ["VASP strained the relaxed crystal, in SCAN."], "values": {"bulk_modulus_in_GPa": 50, "shear_modulus_in_GPa": 12, "Young's_modulus_in_GPa": 34}, "structure": {"cell": {"a": 5.641}, "sites": [["Cu", "4a", 0, 0, 0], ["Br", "4c", 0.25, 0.25, 0.25]], "relaxed_in": "SCAN", "starting_structure": "a measured one from the Crystallography Open Database"}, "notes_on_the_results": {"notes": ["Elastic constants in GPa (atoms relaxed under strains of about 1%): C₁₁ = 58.9, C₁₂ = 45.9, C₄₄ = 18.8.", "A polycrystal, by Hill's mean: bulk modulus 50.2 GPa, shear modulus 12.3 GPa, Young's modulus 34.1 GPa, Poisson's ratio 0.39."]}, "run_times": {"this_calculation": ["The learned potential PET-OMat, finite-difference Hessian to precondition DFT's relaxation, 2 runs (2 atoms): 9 s each on 4 vCPUs (AMD EPYC).", "VASP, SCAN relaxation in a fixed cell for the elastic constants, 2 runs (2 atoms, 11×11×11 k-mesh, 3 steps): 2.5 to 4.2 min each on 16 vCPUs.", "Together these used 1.8 vCPU-hours."]}}